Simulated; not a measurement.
{"defect": "a dangling bond on In, backed by two As and one O", "passivant": "Cl", "place": "0.5 Å into the InAs from interface 2, the lower cation-terminated (001) face of InAs under Al₂O₃", "stack": "Al₂O₃ on In-terminated InAs(001)", "series": ["one dangling bond's passivants (at H112, a dangling bond on In, backed by two As and one O) in a stack of Al₂O₃ on In-terminated InAs(001), by the passivant", "Cl on the dangling bonds in a stack of Al₂O₃ on In-terminated InAs(001)"], "model": "The clean cell has 256 atoms and is 12.2 × 12.2 Å in the plane. It repeats 16 Å of InAs and 13 Å of amorphous Al₂O₃, with no vacuum. The cell is a periodic stack of 16 Å of InAs(001), at its own r²SCAN lattice in the plane, and 13 Å of amorphous Al₂O₃, of about 3.2 g/cm³. The channel's two faces have 34 In–O and 2 In–H bonds. The film has just enough oxygen to close every shell. The learned potentials NEP89 and PET-MAD melted the film and cooled it over about 140 ps, with restraints that kept the faces' chosen bonds, the layers and a small dipole, and kept it from crystallising. It was chosen from several such quenches for a clean gap and a weak field in the channel, in r²SCAN. r²SCAN made and undid 24 defects in it, to let it settle, and relaxed its atoms and its period. A real interface has many local structures, and this is only one model.", "method": "Plane-wave PAW DFT in our DFT code, with waves that fade out about a cutoff of 510 eV and end at 561, the one k-point (¼, ¼, ¼) and 0.01 eV of Gaussian smearing. The meta-GGA r²SCAN and the screened hybrid HSE06 each relaxed all the atoms, at a fixed lattice. The learned potential PET-MAD, which knows no charge, relaxed 11 starts of the bare defect and 42 with the passivant, and proposed their forms. Rough neutral single points, and then the relaxed states' orbitals, suggested which charges could be stable with the Fermi level between about -1.6 and 2.5 eV on HSE06's scale below. No charge past ±4 was tried, nor past ±2 in a cell that differs from the clean one only by an O atom or an added H. r²SCAN relaxed the likeliest forms, and any that were built by rule, with the charge +1, 0 or −1 when bare and +2, +1 or 0 with the passivant. In each charge that the passivated one held, it also relaxed any new form among the lowest two that another learned potential found from those forms and 32 or more distortions. For the passivated defect that search had two rounds, whose starts and forms are counted together, repeats included. The second had more and other distortions, and handed up to twice as many forms to r²SCAN. HSE06 relaxed the lowest of them, and further starts. Each charge's lowest state was then solved again with a free spin and a search for lower electronic states. A charge counts only if it stays at the defect, and its periodic images are removed by this study's own solution of Komsa and Pasquarello's model for layered dielectrics. The single points are only of the charges that HSE06 holds. So small a cell can't show a shallow level. A layer's band edges are calculated apart, in the same functional on a k-mesh, and lined up by the potential at its inner atoms. They are the bulk material's, and lack a thin layer's confinement, though a monolayer's are those of the lone sheet. A crystal's have r²SCAN's shift from spin–orbit coupling, which nothing else has, and a glass's lie in the tails of its bands. No energy has vibrations or temperature.", "known_errors": "Against 10 measured activation energies of H₂'s reaction with dangling bonds and of the H's loss, with zero-point terms, HSE06 was 0.35 eV off on average (16% of their size). That missed our marks, but beat predicting no change between like cases. The others' mean misses were: HISS 0.36 eV (17%), r²SCAN 0.39 eV (18%). At the Si and Ge of a channel, its barriers counted from H₂ in the gas were on average 0.33 eV too low (21%), and its energies to free an H atom 0.48 eV too high (18%). Some of the measured barriers count from H₂ dissolved in the oxide, which could move that first error by 0.1 eV (6%) either way. Those are all in Si, SiGe, SiC or SiO₂, and no other material's, passivant's or step's energy was checked. r²SCAN's anharmonic X–H stretches were on average 2.6% from 12 measured ones, some of them on free surfaces. That failed our check, as it did no better between like cases than predicting no change. Against 10 measured levels of dangling bonds at Si and SiC under SiO₂, HSE06 was 0.58 eV off on average (28% of the gap). That failed our check, as it did no better between like cases than predicting no change. On Si its +1/0 levels were on average 0.31 eV too low (28%), and its 0/−1 levels 0.13 eV too high (12%). On SiC those of a C adatom over a second-layer C, which may not be the measured centre, were 2.01 eV too high (62%). Against 46 measured levels of main-group defects in bulk crystals, placed in the middle of such stacks' channels, HSE06 gave a value for 43, and was 0.13 eV off on average (7% of the gap). That missed our marks, but beat predicting no change between like cases. Against 24 measured levels of transition metals placed likewise, HSE06 was 0.18 eV off on average (13% of the gap). That passed our check. Against 9 measured levels in insulators, which are less surely assigned, HSE06 gave a value for 7, and was 0.54 eV off on average (8% of the insulator's calculated gap), mostly too low. That missed our marks, but beat predicting no change between like cases. Against 36 measured valence offsets at insulators, HSE06 was 0.73 eV off on average (36% of their size), mostly too low. That missed our marks, but beat predicting no change between like cases. HSE06's isotropic hyperfine couplings were a median of 22% from 9 measured ones. That missed our marks, but beat predicting no change between like cases. This stack's HSE06 barrier for holes from InAs into amorphous Al₂O₃, as a mean over its interfaces, is 0.59 eV (22%) under the median of 2 laboratories' measurements. This stack's HSE06 barrier for electrons from the valence edge of InAs into amorphous Al₂O₃, as a mean over its interfaces, is 0.10 eV (3%) under the median of 2 laboratories' measurements. A 4×4 k-mesh moved r²SCAN's formation energies of seven defects by up to 0.03 eV (about 1%) in a stack on Si that is 12 Å wide, and a Si vacancy's by 0.18 eV (about 5%) in one of 11 Å. The search for forms had one round unless the method says two, and it can miss a lower one, above all in a glass. After one round, a harder search put some charge over 0.1 eV lower in r²SCAN in 18 of 70 random defects, by 0.55 eV on average (19% of those formation energies) and up to 1.3. After two, a third round did so in 8 of 50 others, by 0.47 eV on average (23% of those formation energies) and up to 1.0. A state with fewer than two unpaired electrons had our DFT code's light search for lower electronic states, and its standard one lowered none of 180 such states. In 139 defects, VASP's r²SCAN levels on the same structures differed by 0.02 eV on average (0.8% of the first layer's HSE06 gap). In 73 cases drawn at random, a wider search from another seed found a passivated form over 0.1 eV lower in r²SCAN for 21, by up to 3.44 eV (74% of its binding energy). In 69 cases, VASP's r²SCAN binding energy on the same structures differed by 0.03 eV on average (0.5%).", "notes": ["The stack was built round an H atom at this site, so a larger passivant may have less room than one that was there as the insulator grew.", "In each charge the search preferred forms in which the passivant stays as a cap on that atom. One with other bonds can be lower.", "Bare: In r²SCAN charge +1 lies 0.58 eV lower, by its relaxation alone, once the defect has moved to a site nearby, which isn't counted here.", "Bare: At a level outside the gap of InAs, one of the two charges would in time give its carrier to those bands. It stays at the defect here, since this thin cell's gap is wider or its own atoms hold it.", "With the passivant: Other charges were tried only in r²SCAN, which gave none that HSE06 took up. This cell can't show a shallow level.", "Bare: In a separate study, in a cell of twice the area, charge −1 didn't stay at the defect or gave no result, so it may be bound only by the small cell."], "conventions": "Edges, levels and orbitals count from each functional's own valence edge of InAs, where that layer comes nearest to the bare defect. A built-in field makes that edge vary with depth, which moves any energy that changes the charge. A binding energy is what it takes to remove the passivant, and a reaction energy is negative where passivation gives energy off. An energy at an edge or at mid-gap has the Fermi level there in InAs, and each defect in its lowest held charge. Atoms keep their numbers in the clean stack, added ones follow those, and z runs across the layers. Each near atom is at its periodic image nearest the defect, so a bond may cross the cell's edge. An IAO charge is an atom's charge in our DFT code's intrinsic atomic orbitals.", "band_edges_eV": {"HSE06": {"InAs": {"valence": 0.0, "conduction": 0.25}, "amorphous Al₂O₃": {"valence": -1.83, "conduction": 3.61}}, "HISS": {"InAs": {"valence": 0.0, "conduction": 0.55}, "amorphous Al₂O₃": {"valence": -2.34, "conduction": 4.17}}, "TASK": {"InAs": {"valence": 0.0, "conduction": 0.57}, "amorphous Al₂O₃": {"valence": -1.36, "conduction": 4.76}}, "r²SCAN": {"InAs": {"valence": 0.0, "conduction": -0.02}, "amorphous Al₂O₃": {"valence": -1.25, "conduction": 3.12}}}, "binding_energy_eV": {"against a free Cl atom": {"with both in charge 0": {"HSE06": 2.68, "HISS": 2.88, "r²SCAN": 2.75}, "at the valence edge": {"HSE06": 1.61, "HISS": 1.67, "r²SCAN": 1.96}, "at mid-gap": {"HSE06": 1.74, "HISS": 1.94, "r²SCAN": 1.96}, "at the conduction edge": {"HSE06": 1.86, "HISS": 2.22, "r²SCAN": 1.96}}}, "reaction_energy_at_mid-gap_eV": {"exchanging atoms with Cl₂ molecules": {"HSE06": -0.43, "HISS": -0.74, "r²SCAN": -0.66}, "from HCl, giving off 1/2 H₂": {"HSE06": 0.55, "HISS": 0.28, "r²SCAN": 0.31}}, "effect on the gap of InAs": {"bare, it has the charge +1 across the gap, as a fixed charge or an ionised donor; with the passivant, it is neutral across the gap": ["HSE06", "HISS"]}, "lowest_held_charges_as_the_Fermi_level_rises_through_that_gap": {"bare": {"HSE06": ["+1"], "HISS": ["+1"], "TASK": ["+1"], "r²SCAN": ["+1"]}, "passivated": {"HSE06": ["0"], "HISS": ["0"], "r²SCAN": ["0"]}}, "charge_transition_levels_eV": {"bare": {"+1/0": {"HSE06": 1.07, "HISS": 1.22, "TASK": 1.01, "r²SCAN": 0.8}, "0/−1": {"HSE06": 1.31, "HISS": 1.55, "TASK": 1.6}}, "passivated": "No deep level was found."}, "agreement_of_the_functionals": {"spread_of_the_binding_energy_at_mid-gap": "0.22 eV, or 13% of HSE06's binding energy", "all_give_the_reaction_with_the_elements_one_sign": true, "all_give_one_effect_on_the_gap": true}, "bare_at_mid-gap_in_HSE06": [{"charge": "+1", "net_spin_moment_mu_B": 0, "atoms": [{"atom": "In8", "bonds_angstrom": {"O103": 2.065, "As16": 2.546, "As13": 2.553}, "bond_angles_degrees": [95.5, 120.7, 126.4], "iao_charge": 0.71, "iao_charge_in_the_clean_stack": 0.56}], "largest_move_of_a_host_atom_angstrom": {"within 5 Å": 0.33, "beyond": 0.18}, "included_correction_for_periodic_images_eV": 0.07}], "passivated_in_HSE06": [{"charge": "0", "net_spin_moment_mu_B": 0, "atoms": [{"atom": "Cl257", "bonds_angstrom": {"In8": 2.483}, "iao_charge": -0.29}, {"atom": "In8", "bonds_angstrom": {"O103": 2.087, "Cl257": 2.483, "As16": 2.567, "As13": 2.57}, "bond_angles_degrees": [83.6, 95.6, 101.7, 122.6, 124.0, 124.7], "iao_charge": 0.66, "iao_charge_in_the_clean_stack": 0.56}, {"atom": "O198", "bonds_angstrom": {"Al142": 1.731, "Al217": 1.773, "Al156": 1.996}, "bond_angles_degrees": [93.7, 108.4, 131.2], "iao_charge": -0.9, "iao_charge_in_the_clean_stack": -0.89}, {"atom": "Al232", "bonds_angstrom": {"O150": 1.809, "O141": 1.845, "O125": 1.912, "O218": 1.915, "O129": 2.085}, "iao_charge": 1.33, "iao_charge_in_the_clean_stack": 1.3}], "new_bonds_angstrom": {"In8–Cl257": 2.48, "Al156–O198": 2.0}, "broken_bonds_angstrom": {"O198–Al232": 2.92}, "largest_move_of_a_host_atom_angstrom": {"within 5 Å": 0.65, "beyond": 0.61}, "included_correction_for_periodic_images_eV": 0.0, "near_atoms_angstrom": {"In8": [-0.96, 0.74, 0.29], "Cl257": [0.96, -0.74, -0.29], "As16": [0.82, 2.03, 1.62], "As13": [-2.43, -1.12, 1.27], "O103": [-1.71, 2.23, -0.96], "In19": [2.46, 0.1, 2.35], "O242": [1.62, 0.3, -2.99], "O138": [0.19, -2.58, -2.25], "Al182": [1.12, -1.38, -3.12], "In22": [-0.73, -2.74, 2.47], "Al248": [-0.65, 3.09, -2.16], "O202": [-1.02, 1.58, -3.39], "In1": [2.08, -3.29, -1.09], "O107": [3.24, 2.13, -1.27], "As9": [3.85, -1.53, 0.67], "Al241": [3.16, 1.2, -2.69], "O105": [2.61, -2.26, -2.86], "In24": [-0.9, 3.58, 2.8], "In7": [-3.55, 3.05, -0.41], "O218": [0.25, -1.18, -4.68], "Al142": [-1.44, -1.82, -4.72], "O125": [0.83, 1.35, -5.65], "Al232": [0.97, -0.45, -6.3], "O198": [-1.75, -1.5, -6.39], "O141": [2.7, 0.17, -6.47], "O129": [1.21, -2.42, -6.94], "Al217": [-2.82, -0.33, -7.17], "O150": [0.28, 0.01, -7.9], "Al156": [-2.69, -3.08, -7.17]}}], "higher_forms_with_the_passivant": {"charge 0": {"r²SCAN": [{"eV_higher": 0.14, "net_spin_moment_mu_B": 0, "new_bonds_angstrom": {"In8–Cl257": 2.49}}]}}, "charges_tried_and_not_held_with_the_passivant": {"r²SCAN": {"+2": "a hole lay in the stack's own filled states, wholly or in part", "+1": "a hole lay in the stack's own filled states, wholly or in part"}}, "run_times": ["r²SCAN relaxation in our DFT code, 8 runs (255 to 256 atoms): 126 to 682 s each on 16 vCPUs (AMD EPYC, Intel Xeon).", "search of the defect's forms with the learned potential PET-MAD, 3 runs (255 to 256 atoms): 202 to 377 s each on 16 vCPUs (AMD EPYC, Intel Xeon).", "r²SCAN single point with a search for lower states in our DFT code, 3 runs (255 to 256 atoms): 117 to 173 s each on 32 vCPUs (AMD EPYC, Intel Xeon).", "r²SCAN rough single points on the proposed forms in our DFT code, 3 runs (255 to 256 atoms): 217 to 367 s each on 16 vCPUs (AMD EPYC 9755, Intel Xeon).", "HSE06 relaxation in our DFT code, 2 runs (256 atoms): 27 to 28 s each on one H100.", "HSE06 single point with a search for lower states in our DFT code (256 atoms): 52 s on one H200.", "HSE06 relaxation in our DFT code, 3 runs (255 atoms): 383 to 928 s each on 32 vCPUs (AMD EPYC).", "HSE06 single point with a search for lower states in our DFT code, 3 runs (255 atoms): 1,191 to 3,770 s each on 32 vCPUs (Intel Xeon).", "HISS single point with a search for lower states in our DFT code, 3 runs (255 atoms): 1,547 to 1,790 s each on 32 vCPUs (AMD EPYC, AMD EPYC 9755).", "HISS single point with a search for lower states in our DFT code (256 atoms): 79 s on one H200.", "TASK single point with a search for lower states in our DFT code, 4 runs (255 to 256 atoms): 122 to 369 s each on 32 vCPUs (AMD EPYC, AMD EPYC 9755, Intel Xeon).", "r²SCAN relaxation in our DFT code, 7 runs (256 atoms): 13 to 35 s each on one H100.", "relaxations with a learned potential, and not DFT, 2 runs (256 atoms): 7 to 13 s each on one shared H100.", "r²SCAN single point with a search for lower states in our DFT code (256 atoms): 15 s on one H100.", "HSE06 single point with a search for lower states in our DFT code (256 atoms): 50 s on one H100.", "HISS single point with a search for lower states in our DFT code (256 atoms): 65 s on one H100."]}